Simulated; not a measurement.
{"formula": "LaMg2Ag3", "space_group": "P4/mmm", "property": "Bader charges", "method": {"name": "r²SCAN, with Bader's analysis of the density", "program": "our DFT code", "known_error": "In our tests on over 100 crystals, our DFT code's and VASP's mean charges of an element differed by 0.01 e in the median, and by about 0.3 e at most, in perchlorates, where our DFT code's match a calculation with all the electrons."}, "notes": ["Sites are numbered by element in the order of the structure's list, and are given only where an element's atoms differ by 0.05 e or more.", "A Bader charge is not an oxidation state: in a salt it's usually smaller, and in an alloy it also counts how the atoms share the space.", "Our own script averages the atoms' charges, and gives any maximum of the density on a bond between two like atoms of a non-metal or metalloid to those atoms.", "Electrons between the atoms, as in an electride, count as an atom's unless the density has a maximum there."], "structure": {"cell": {"a": 3.366, "c": 11.01}, "sites": [["La", "1a", 0, 0, 0], ["Mg", "2g", 0, 0, 0.3509], ["Ag", "1d", 0.5, 0.5, 0.5], ["Ag", "2h", 0.5, 0.5, 0.2103]], "relaxed_in": "r²SCAN", "starting_structure": "a calculated one from the Alexandria database"}, "values": {"mean_charges_e": {"La": 1.09, "Mg": 1.54, "Ag": -1.39}, "charges_of_unlike_sites_e": {"Ag1": -1.51, "Ag2": -1.33}, "mean_basin_volumes_Å3": {"La": 24.1, "Mg": 6.5, "Ag": 29.2}}, "ground_state": {"method": "r²SCAN", "program": "our DFT code", "energy_above_hull_meV_per_atom": 63, "magnetic_order": "none"}, "run_times": {"this_property": ["Our DFT code, r²SCAN single point with Bader charges (6 atoms, 726 k-points): 11 s on 4 vCPUs (AMD EPYC)."]}}